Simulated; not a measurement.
{"formula": "CuCoTiS4", "space_group": "Imma", "property": "optical response and colour of a metal", "method": {"name": "r²SCAN", "program": "dft", "known_error": "In our tests on 21 metals, its reflectance near 633 nm missed the measured one by 4 percentage points in the median, but by 19 to 28 in copper, TiN and AuAl₂, and in an earlier test by 38 in VN."}, "notes": ["The spectrum is that of independent particles, without local fields or spin–orbit coupling. The free electrons' damping isn't calculated, but taken as 0.1 eV. The transitions between bands are smeared by 0.1 eV, and their lifetimes, which would smooth peaks and dips, are left out.", "A reflectance is a flat surface's at normal incidence, and the colour is that of its mirror reflection in daylight. They and ε are means over polarisations. The film is free-standing and has that mean ε, and the sunlight is AM1.5G. The sphere is far smaller than the wavelength, and a value for a range is a mean over photon energy.", "The remaining notes are on the crystal's structure and ground state.", "r²SCAN puts Cu's and Ag's filled d levels too high, so such a compound's gap is typically 0.6 to 1.1 eV too narrow, and can close."], "caution": "Some of these results are doubtful; see the notes after them.", "values": {"unscreened_plasma_energy_of_free_electrons_eV": null, "polarisation_of_plasmon_and_onset": "none, as they are those of the mean ε", "lowest_plasmon_eV": null, "interband_onset_eV": null, "reflectance_percent": {"450 nm": 38, "550 nm": 43, "633 nm": 43, "650 nm": 43}, "permittivity_at_633_nm": {"ε1": 11, "ε2": 14}, "interband_ε2": {"0.5 eV": 14, "0.75 eV": 16, "1 eV": 13, "1.25 eV": 9.1, "1.5 eV": 9.5, "2 eV": 14, "3 eV": 9.2, "5 eV": 7.4}, "colour_CIELAB": {"L*": 71, "a*": -3, "b*": 5, "C*": 5}, "sunlight_absorbed_by_an_opaque_piece_percent": 59, "daylight_through_a_10_nm_film_percent": 30, "width_of_hyperbolic_range_eV": 0.0, "absorption_of_a_small_sphere_in_water_um2_per_um3": {"400 to 700 nm": 14, "700 to 1350 nm": 4.2}, "mean_interband_ε2_from_800_to_2500_nm": 12}, "structure": {"cell": {"a": 6.827, "b": 6.971, "c": 9.723}, "sites": [["Cu", "4e", 0, 0.25, 0.6244], ["Co", "4a", 0, 0, 0], ["Ti", "4c", 0.25, 0.25, 0.25], ["S", "8h", 0, 0.0064, 0.2374], ["S", "8i", 0.2233, 0.25, 0.0017]], "relaxed_in": "r²SCAN", "starting_structure": "a calculated one from the Materials Project"}, "ground_state": {"method": "r²SCAN", "program": "dft", "energy_above_hull_meV_per_atom": 32, "magnetic_order": "none"}, "notes_on_the_results": {"notes": ["In this method it is a semimetal, whose few free carriers depend on how the Fermi level is smeared. Their plasma energy comes out about 0.4 eV (0.6 along a, 0.3 along b and 0.2 along c), which is too rough to count as a value, and the plasmon gets none either.", "Up to 8 eV, the mean ε₂ of the transitions between bands has local peaks of 16 at 0.7 eV, 15 at 2.2 eV and 5.1 at 6.9 eV. It is already over 1 at 0.3 eV, the lowest energy that is looked at, so no onset is given.", "At 633 nm, depending on the polarisation, it reflects 39% along a, 42% along b and 48% along c, a contrast of 9 points.", "The absorption of a small sphere of it in water has no strong, clear peak between 0.5 and 5 eV, but rises to 54 μm² per μm³ by 5 eV. The sphere's plasmon needs ε₁ near −3.5 and a small ε₂.", "From 5.28 eV to 5.81 eV, ε₁ is negative for one polarisation and positive for another, and that is the widest of several such stretches. But to count as hyperbolic it has to be larger in size than ε₂ in both, and no such range is 0.05 eV wide. Within that stretch it comes nearest at 5.60 eV, where ε is 0.09 + 5.4i along a, 0.95 + 5.7i along b and −0.78 + 5.4i along c."]}, "run_times": {"this_property": ["r²SCAN single point with independent-particle optics (14 atoms, 300 k-points, 150-point k-mesh for the optics, 162 bands, k·p interpolation between the k-points): 68 s on 4 vCPUs (AMD EPYC)."]}}